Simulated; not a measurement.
{"formula": "SrCoO2Br", "space_group": "Cmcm", "property": "band gap", "method": {"name": "HSE06, without phonons or spin–orbit coupling", "program": "dft", "known_error": "In our tests on 44 magnetic insulators of 3d metals, HSE06 missed the measured gap, mostly an edge of absorption, by 0.7 eV on average, and was usually too wide."}, "notes": ["HSE06's band edges were sought on its k-mesh, at points where the ground state's bands lie at or near their edges, and where its own levels pointed to a narrower gap. So a place that symmetry doesn't fix is usually taken from those bands, and is only rough.", "Excitations within a partly filled d shell can absorb light far below this gap.", "Coordinates of k are in the reciprocal axes of the conventional cell.", "The remaining notes are on the crystal's structure and ground state.", "r²SCAN+U can choose the wrong magnetic order, or give one to a crystal that really has none."], "values": {"band_gap_eV": 3.53, "gap_type": "direct", "valence_top_at": "near k = (0.47, 0, 0.5)", "conduction_bottom_at": "near k = (0.47, 0, 0.5)", "least_direct_gap_eV": 3.53, "sizes_of_the_largest_moments_within_atomic_spheres_μB": {"Co": 1.73}}, "structure": {"cell": {"a": 5.606, "b": 12.909, "c": 5.368}, "sites": [["Sr", "4c", 0, 0.1171, 0.25], ["Co", "4c", 0, 0.4885, 0.25], ["O", "8e", 0.2792, 0, 0], ["Br", "4c", 0, 0.7511, 0.25]], "relaxed_in": "r²SCAN+U (U = 2.3 eV on Co)", "starting_structure": "a calculated one from the Alexandria database"}, "ground_state": {"method": "r²SCAN+U", "program": "dft", "energy_above_hull_meV_per_atom": 15, "band_gap_eV": 2.07, "magnetic_order": "antiferromagnetic"}, "notes_on_the_results": {"notes": ["The valence bands are as high at a point near k = (0.33, 0, 0.33), to within 0.01 eV.", "The conduction bands are as low at the zone-boundary point k = (0.5, 0.5, 0.5), to within 0.01 eV."]}, "run_times": {"this_property": ["HSE06 single point with band energies (10 atoms, 36 k-points, bands at 4 k-points, spin-polarised): 49 s on 16 vCPUs (Intel Xeon)."]}}